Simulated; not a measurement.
{"film": "amorphous Al₂SiO₅", "gas": "H₂O", "method": "Plane-wave PAW DFT in VASP 6.6.1, at Γ, in fixed periodic cells with one neutral molecule or atom of the gas. The learned potential PET-MAD-S 1.6, with D3, proposed the sites and paths, and chose the optimiser's steps. Any structure here was then relaxed on r²SCAN+rVV10's own forces, with a cutoff of 400 eV and VASP's standard PAW datasets for most non-metals. Those settings also gave the vibrations, and leave multiple bonds such as N₂'s about 1% too long. Energies are single points at those structures, with more accurate datasets and a cutoff of 600 eV, in r²SCAN+rVV10, rev-vdW-DF2, PBE0-D3(BJ) and r²SCAN. The last lacks long-range dispersion, and any of them may prefer another site or path than the first's. Spin is assumed to be absent. Energies have no zero-point or thermal term, unless they say so.", "cells": "The film is modelled by 6 periodic cells, with no surface, which were chosen from 8 for a low energy, a wide gap and few dangling bonds. First the learned potential PET-MAD-S 1.6 quenched them from the melt at a median of about 70 K/ps, with springs to keep hot anions from pairing. r²SCAN, in an earlier build of our DFT code, then aged each by keeping whichever of over 100 local disturbances lowered it, and r²SCAN+rVV10 relaxed it to zero stress. This case tried 5 of them, with their atoms relaxed again in VASP.", "check_against_measurements": "This case has no verdict of its own. r²SCAN+rVV10's medians, with zero-point energy, were compared with measurements by marks that were set beforehand. Plain, melt-quenched amorphous SiO₂ passes, against silica glass. For He, Ne, H₂, O₂, Ar and N₂ the barriers to diffusion are off by 0.11 eV (14%) on average, and the permeabilities, at 200 to 1,000 °C, by a factor of 5. With Kr too, the permeabilities' activation energies are off by 0.16 eV (19%). Ar's barriers are too high, and O₂'s and N₂'s too low. SiO₂ of ordinary density that was built by bond switching is too open: its permeabilities are about 30 times too high, and their activation energies just miss their mark of 25%. A looser set of four barriers to diffusion, whose real films may differ from these cells, is off by 44%, and misses its mark of 35%. He's in amorphous ZrSiO₄ is within 1%, and water's is too low by under 10% in SiO₂ and by about a quarter in porous SiCOH, but H₂'s in hydrogenated carbon is six times too high. Against membranes that probably have pores or defects, with no mark, the activation energies of He and H₂ in SiC:H are six to eight times too high, and in the most methylated SiCOH, He's is about 20% too high and CO₂'s a third of the measured one. So a deposited film may pass a gas far more easily than these cells do.", "known_errors": "These are of the barrier to permeation in r²SCAN+rVV10, with percentages of the values' mean size. A case's cells scatter by 0.42 eV (37%) on average, as a standard deviation, so a median of five is itself rough. In cells of 22 films, nearly all of light elements, eight k-points or single points in a second code (our DFT code) each moved it by under 0.01 eV (under 1%) on average. Relaxing at the final settings moved it by 0.02 eV (1%), mostly through one cell that fell by a fifth. In the learned potential, eight copies of the cell with one molecule lowered it by 0.04 eV (3%) on average, and by up to 0.12 eV, in the 20 that converged. A harder search from another seed gave the same value, to 0.03 eV, in 24 of 28 cells, a lower one in two, a higher one in one, and no path in one. ", "film_alone": {"atoms_in_a_cell": {"Al": 28, "O": 70, "Si": 14}, "density_g_per_cm3": 2.81, "median_gap_at_Γ_eV": {"r²SCAN+rVV10": 4.51, "rev-vdW-DF2": 3.9, "PBE0-D3(BJ)": 6.47, "r²SCAN": 4.6}}, "definitions": "A cell's path is the lowest that was found on which the gas can go on without end, in any one direction, through the periodic film. A window is a narrow place between two voids, and a top is a maximum of the energy along a path. The barrier to permeation is the highest top's energy minus the free gas's, and is negative where the whole path lies below that. The barrier to diffusion is that top's energy minus the cell's lowest site's, for a gas that has come to equilibrium among the sites. The gas has to stay whole, with no new covalent bond, though it may bind to a metal's ion, and H₂O, NH₃, HF and H₂ to any cation. Nothing here includes pinholes, cracks, grain boundaries, pores wider than a cell or transport after a reaction, any of which can carry far more in a real film. The potential searched the windows, dropping any hop in which the gas reacts, and it alone shows that a path joins up. DFT converged those of its tops that could be the highest, and their rivals, and then relaxed to both sides of the highest. A ring is a loop of the film's bonds at that top. The gas is followed in straight lines from the top to the minima on both sides, and may cross the smallest ring well before or after the top, which counts only if that ring is still whole. A larger ring is also named if one was found around the gas at the top. A top's lowest vibration is taken for the one along the path, and is left out. The gas's vibrations are harmonic, with the film held. One whose force constant is negative or under 0.05 eV/Å² is listed as soft, and is raised to that wherever it's used. The film's strain energy is that of its atoms as they stand, with the gas taken away, minus the relaxed film's. Two of the film's atoms count as bonded up to 0.33 Å beyond their covalent radii's sum, but not a metal to a metal, Si or Ge, nor two cations that only share an edge. A bond is listed as broken or made only if their distance also changes by more than 0.5 Å.", "cells_with_a_value": 5, "doubts": ["Some of these results are doubtful; see the notes after them."], "median_barrier_to_permeation_eV": {"r²SCAN+rVV10": 0.81, "rev-vdW-DF2": 0.97, "PBE0-D3(BJ)": 0.89, "r²SCAN": 1.05}, "methods_with_dispersion_agree_on_that": {"on_the_sign": true, "spread_eV": 0.16, "as_a_percent_of_r²SCAN+rVV10's": 20}, "median_barrier_to_diffusion_eV": {"r²SCAN+rVV10": 2.09, "rev-vdW-DF2": 2.07, "PBE0-D3(BJ)": 2.03, "r²SCAN": 2.09}, "r²SCAN+rVV10's_medians_with_the_gas's_zero-point_energy_eV": {"permeation": 0.93, "diffusion": 2.09}, "rough_permeability": {"about": "By transition-state theory at each cell's highest top alone: (kT/h) × (q_top/q_gas) × exp(−E/kT) × L²/(3V) ÷ RT. E is the barrier to permeation with no zero-point energy, L the path's repeat and V the cell's volume. q_top is the partition function of the gas's vibrations there, less the lowest, and q_gas the free ideal gas's in a unit volume, both from the bottoms of their wells. Every method takes r²SCAN+rVV10's vibrations. For a dilute gas, the flux through a film is this times the difference in pressure, divided by the thickness. It leaves out other paths and tops, tunnelling, the film's own motion and any change in the film on heating. It's therefore uncertain by a power of ten at best, and by many where the barrier is high, the film is cold or the cells differ. At 25 °C the median cell's lowest site would be half full at about 1e-7 Pa, above which the gas isn't dilute and this may not hold.", "median_log10_of_mol_per_m_s_Pa": {"25 °C": {"r²SCAN+rVV10": -31.2, "rev-vdW-DF2": -33.9, "PBE0-D3(BJ)": -32.7, "r²SCAN": -35.3}, "200 °C": {"r²SCAN+rVV10": -25.7, "rev-vdW-DF2": -27.4, "PBE0-D3(BJ)": -26.6, "r²SCAN": -28.3}, "400 °C": {"r²SCAN+rVV10": -22.9, "rev-vdW-DF2": -24.1, "PBE0-D3(BJ)": -23.6, "r²SCAN": -24.7}, "900 °C": {"r²SCAN+rVV10": -20.0, "rev-vdW-DF2": -20.7, "PBE0-D3(BJ)": -20.3, "r²SCAN": -21.0}}, "r²SCAN+rVV10's_in_each_cell": {"25 °C": [-35.5, -42.2, -29.5, -25.4, -31.2], "200 °C": [-28.4, -32.6, -24.4, -21.9, -25.7], "400 °C": [-24.8, -27.8, -21.8, -20.2, -22.9], "900 °C": [-21.0, -22.7, -19.0, -18.3, -20.0]}}, "by_cell": {"cell 1": {"search": "The potential tried 71 windows and relaxed 82 hops among 71 sites, in 58,381 force calls. The path repeats after 10.5 Å. DFT was run at 2 of its 6 tops, and at 0 of rival paths.", "highest_top": {"energy_above_the_free_gas_eV": {"r²SCAN+rVV10": 1.04, "rev-vdW-DF2": 1.19, "PBE0-D3(BJ)": 1.09, "r²SCAN": 1.29}, "r²SCAN+rVV10": {"it_is": "a converged saddle", "zero-point_energy_above_the_free_gas's_eV": 0.14, "gas's_wavenumbers_per_cm": [340, 470, 580, 810, 860, 1640, 3400, 3500], "gas's_bonds_Å": [0.98, 0.986], "nearest_contacts_Å": "H···O 1.71, H···O 1.77, O···Si 2.10, O···O 2.32, O···Al 2.35, H···O 2.38", "gas's_Bader_charge": -0.03, "from_its_centre_to_the_untouched_film's_nearest_atom_Å": 1.45, "film's_largest_move_Å": "O 0.94", "film's_strain_energy_eV": 1.67, "film's_bonds_changed": "none", "gas's_atoms_from_its_centre_Å": "O -0.01 -0.03 0.06; H -0.53 -0.20 -0.76; H 0.71 0.60 -0.18", "film's_atoms_within_4_Å_of_that_centre": "Si 1.07 -1.61 0.91; O 0.40 -0.89 2.17; Al -0.92 0.27 2.21; O -0.78 0.40 -2.35; O 1.78 0.89 -1.56; O 2.20 -1.29 -0.24; O -2.41 0.42 0.82; O 0.10 -2.76 0.18; Si 0.52 1.46 -2.40; O -1.15 2.14 1.77; O -2.26 -1.83 -0.81; Si 2.72 -0.48 -1.53; Si -3.17 -0.81 0.05; O -0.03 2.82 -1.73; O 2.94 0.13 1.88; Al -2.71 2.28 0.93; O 0.05 1.35 3.54; O 2.03 -2.72 1.79; O -2.04 -0.66 3.29; O 2.39 -1.31 -2.86"}}, "barrier_to_diffusion_eV": {"r²SCAN+rVV10": 2.09, "rev-vdW-DF2": 2.03, "PBE0-D3(BJ)": 2.01, "r²SCAN": 2.09}, "the_step_across_that_top_in_r²SCAN+rVV10": {"gas's_move_Å": 3.7, "film's_largest_move_Å": 0.4, "smallest_ring_found_that_the_gas_passes_through": "Al₃Si₄O₇", "top_above_the_minima_on_its_two_sides,_at_the_relaxations'_settings_eV": [0.96, 1.38]}}, "cell 2": {"search": "The potential tried 70 windows and relaxed 96 hops among 72 sites, in 71,514 force calls. The path repeats after 11.0 Å. DFT was run at 1 of its 7 tops, and at 0 of rival paths.", "highest_top": {"energy_above_the_free_gas_eV": {"r²SCAN+rVV10": 1.47, "rev-vdW-DF2": 1.58, "PBE0-D3(BJ)": 1.56, "r²SCAN": 1.72}, "r²SCAN+rVV10": {"it_is": "a converged saddle", "zero-point_energy_above_the_free_gas's_eV": 0.11, "gas's_wavenumbers_per_cm": [390, 470, 570, 670, 1200, 1480, 2520, 3800], "gas's_bonds_Å": [0.965, 1.03], "nearest_contacts_Å": "H···O 1.35, O···Al 2.01, H···O 2.12, H···O 2.26, H···Al 2.30, H···Al 2.35", "gas's_Bader_charge": -0.08, "from_its_centre_to_the_untouched_film's_nearest_atom_Å": 1.58, "film's_largest_move_Å": "O 0.82", "film's_strain_energy_eV": 1.76, "film's_bonds_changed": "none", "gas's_atoms_from_its_centre_Å": "O 0.06 -0.01 0.01; H -0.60 -0.71 -0.07; H -0.43 0.89 -0.02", "film's_atoms_within_4_Å_of_that_centre": "Al 1.11 -0.47 1.66; O -1.02 1.97 -0.58; O -0.36 -1.37 1.94; O 2.42 -0.18 0.38; Si 2.25 0.12 -1.20; O 1.29 1.45 -1.76; O 1.50 -1.15 -1.94; Al -0.74 1.47 -2.23; O -2.84 -0.51 0.17; Al -2.03 -1.14 1.75; O 1.32 1.11 2.57; O -0.64 -0.17 -3.07; Si 0.50 -1.38 -3.16; Si -2.23 2.71 0.13; O -2.00 2.60 1.75; Al -3.14 -2.24 -0.55; O -2.48 1.36 -2.75; O -2.37 -0.12 3.16; O -2.68 -2.67 1.18"}}, "barrier_to_diffusion_eV": {"r²SCAN+rVV10": 2.72, "rev-vdW-DF2": 2.65, "PBE0-D3(BJ)": 2.66, "r²SCAN": 2.72}, "the_step_across_that_top_in_r²SCAN+rVV10": {"gas's_move_Å": 5.0, "film's_largest_move_Å": 1.3, "smallest_ring_found_that_the_gas_passes_through": "Al₄Si₂O₆", "top_above_the_minima_on_its_two_sides,_at_the_relaxations'_settings_eV": [2.14, 1.57]}}, "cell 3": {"search": "The potential tried 72 windows and relaxed 67 hops among 67 sites, in 57,399 force calls. The path repeats after 11.6 Å. DFT was run at 2 of its 10 tops, and at 11 of rival paths. It found a dip beside the highest, and so searched on beyond that.", "highest_top": {"energy_above_the_free_gas_eV": {"r²SCAN+rVV10": 0.73, "rev-vdW-DF2": 0.95, "PBE0-D3(BJ)": 0.76, "r²SCAN": 0.96}, "r²SCAN+rVV10": {"it_is": "a converged saddle", "zero-point_energy_above_the_free_gas's_eV": 0.11, "gas's_wavenumbers_per_cm": [190, 370, 480, 610, 710, 1660, 3370, 3730], "gas's_bonds_Å": [0.971, 0.985], "nearest_contacts_Å": "H···O 1.56, H···O 2.19, O···Al 2.35, O···O 2.37, H···Al 2.43, H···O 2.44", "gas's_Bader_charge": -0.04, "from_its_centre_to_the_untouched_film's_nearest_atom_Å": 1.8, "film's_largest_move_Å": "Si 0.76", "film's_strain_energy_eV": 1.43, "part_of_that_which_stays_once_the_film_is_relaxed_without_the_gas_eV": 0.15, "film's_bonds_changed": {"broken": {"Si–O": 1}, "made": {"Si–O": 1}}, "gas's_atoms_from_its_centre_Å": "O 0.05 0.00 -0.04; H -0.10 -0.55 0.76; H -0.75 0.54 -0.10", "film's_atoms_within_4_Å_of_that_centre": "Al 0.54 -1.52 -1.76; O -0.25 -2.03 1.23; O -0.23 0.08 -2.39; O 2.17 -0.63 1.66; O 1.88 -2.07 -0.77; Al -0.54 1.94 -2.20; O -1.82 2.31 -0.84; O 2.61 1.60 0.18; O 0.55 2.65 1.47; O 0.74 2.79 -1.18; O -2.20 -0.02 2.27; Al 1.30 -2.08 2.02; Si -1.16 -2.98 0.37; O -0.56 -3.00 -1.15; Si 1.57 2.85 0.26; Si 3.17 0.33 0.97; O -2.60 -2.14 0.18; O -2.98 -0.23 -1.76; Si -1.81 -0.16 -3.09; Al -3.03 -1.44 1.80; Al -3.28 1.52 -1.58; O -1.94 -1.84 -2.94"}}, "barrier_to_diffusion_eV": {"r²SCAN+rVV10": 2.46, "rev-vdW-DF2": 2.56, "PBE0-D3(BJ)": 2.39, "r²SCAN": 2.46}, "the_step_across_that_top_in_r²SCAN+rVV10": {"gas's_move_Å": 1.2, "film's_largest_move_Å": 1.1, "top_above_the_minima_on_its_two_sides,_at_the_relaxations'_settings_eV": [0.19, 1.39]}}, "cell 4": {"search": "The potential tried 73 windows and relaxed 112 hops among 60 sites, in 68,733 force calls. The path repeats after 15.9 Å. DFT was run at 3 of its 14 tops, and at 4 of rival paths.", "highest_top": {"energy_above_the_free_gas_eV": {"r²SCAN+rVV10": 0.46, "rev-vdW-DF2": 0.59, "PBE0-D3(BJ)": 0.57, "r²SCAN": 0.69}, "r²SCAN+rVV10": {"it_is": "a converged saddle", "zero-point_energy_above_the_free_gas's_eV": 0.14, "gas's_wavenumbers_per_cm": [380, 530, 590, 830, 940, 1660, 2970, 3710], "gas's_bonds_Å": [0.97, 1.004], "nearest_contacts_Å": "H···O 1.48, O···Al 1.89, H···O 2.12, H···O 2.30, H···O 2.35, O···O 2.37", "gas's_Bader_charge": -0.06, "from_its_centre_to_the_untouched_film's_nearest_atom_Å": 1.54, "film's_largest_move_Å": "O 0.90", "film's_strain_energy_eV": 1.73, "film's_bonds_changed": {"broken": {"Al–O": 1}}, "gas's_atoms_from_its_centre_Å": "O -0.06 0.03 0.01; H 0.10 -0.95 -0.17; H 0.79 0.50 -0.06", "film's_atoms_within_4_Å_of_that_centre": "Al -1.61 0.70 0.86; O 0.74 -2.26 -0.39; O -0.76 2.24 0.47; O -2.03 -1.16 0.67; O 2.25 -0.32 -1.37; Si -0.06 2.79 -0.86; O -1.29 0.41 2.63; Si 2.24 -1.79 -0.79; O 1.44 2.19 -1.55; Al 1.78 0.68 -2.68; Al -1.46 -2.23 1.94; O 0.19 -2.23 2.54; O -3.34 0.84 0.23; Al -3.49 -0.98 -0.33; O 3.08 -1.88 0.66; O -1.05 2.84 -2.09; Si -0.14 0.67 3.71; Al -0.04 -3.79 -0.06; O 0.35 0.83 -3.70; O 1.28 -0.18 3.65"}}, "barrier_to_diffusion_eV": {"r²SCAN+rVV10": 1.96, "rev-vdW-DF2": 1.86, "PBE0-D3(BJ)": 1.96, "r²SCAN": 1.96}, "the_step_across_that_top_in_r²SCAN+rVV10": {"gas's_move_Å": 3.5, "film's_largest_move_Å": 0.6, "smallest_ring_found_that_the_gas_passes_through": "Al₄Si₂O₆", "top_above_the_minima_on_its_two_sides,_at_the_relaxations'_settings_eV": [1.08, 0.35]}}, "cell 5": {"search": "The potential tried 70 windows and relaxed 118 hops among 73 sites, in 77,095 force calls. The path repeats after 10.8 Å. DFT was run at 4 of its 11 tops, and at 10 of rival paths. It found a dip beside the highest, and so searched on beyond that.", "highest_top": {"energy_above_the_free_gas_eV": {"r²SCAN+rVV10": 0.81, "rev-vdW-DF2": 0.97, "PBE0-D3(BJ)": 0.89, "r²SCAN": 1.05}, "r²SCAN+rVV10": {"it_is": "a converged saddle", "zero-point_energy_above_the_free_gas's_eV": 0.12, "gas's_wavenumbers_per_cm": [300, 550, 630, 840, 950, 1620, 3160, 3280], "gas's_bonds_Å": [0.991, 0.995], "nearest_contacts_Å": "H···O 1.65, H···O 1.67, O···Al 1.85, H···Si 2.20, H···O 2.27, H···O 2.43", "gas's_Bader_charge": -0.06, "from_its_centre_to_the_untouched_film's_nearest_atom_Å": 1.45, "film's_largest_move_Å": "O 1.44", "film's_strain_energy_eV": 2.72, "film's_bonds_changed": {"broken": {"Al–O": 2}, "made": {"Al–O": 1}}, "gas's_atoms_from_its_centre_Å": "O -0.01 0.06 -0.01; H -0.06 -0.65 -0.71; H 0.28 -0.30 0.86", "film's_atoms_within_4_Å_of_that_centre": "Al 0.83 1.70 0.03; O -0.13 2.02 1.44; O 1.58 -0.54 1.87; O 0.07 2.08 -1.47; O -0.24 -1.69 -2.00; O 1.52 -2.17 -0.16; Si 1.34 -2.14 1.47; Al -1.90 1.96 1.27; O -0.23 -2.57 1.66; O -2.69 -0.26 -1.47; O -3.06 0.79 0.85; Si 1.12 -2.59 -1.66; O 2.44 2.31 0.25; Al -1.52 -0.85 -2.94; Si -3.39 -0.53 0.02; O -2.94 -1.86 0.73; O 3.48 -0.05 -0.75; Si -0.40 2.06 -3.04; O -1.67 1.02 -3.18; O -2.11 3.13 -0.03; Al -0.03 2.27 3.21"}}, "barrier_to_diffusion_eV": {"r²SCAN+rVV10": 2.07, "rev-vdW-DF2": 2.07, "PBE0-D3(BJ)": 2.03, "r²SCAN": 2.05}, "the_step_across_that_top_in_r²SCAN+rVV10": {"gas's_move_Å": 2.1, "film's_largest_move_Å": 1.5, "smallest_ring_found_that_the_gas_passes_through": "Al₄Si₃O₇", "larger_ring_found_around_the_gas_at_the_top": "Al₅Si₃O₈", "top_above_the_minima_on_its_two_sides,_at_the_relaxations'_settings_eV": [1.09, 0.56]}}}, "notes_on_the_results": {"doubts": ["The gas broke up or bonded to the film in 73 of the learned potential's 1152 relaxations to a site. Those runs are left out. Many starts force it into tight places, so that share isn't a likelihood. Such a reaction could hold it more tightly, or carry it through in another form. A path also has to go round any hop in which it reacts, which can make the barrier far higher.", "The search in cell 2 stopped at its limit, so a lower path is more likely to have been missed there.", "The search in cell 4 stopped at its limit, so a lower path is more likely to have been missed there.", "In cell 5, r²SCAN+rVV10 confirmed no saddle at 1 of the path's tops, and slid well aside and below the proposal there, so the value may be too low.", "The search in cell 5 stopped at its limit, so a lower path is more likely to have been missed there."]}, "run_times": ["r²SCAN+rVV10 relaxation and vibrations of the free gas, in VASP (3 atoms): 507 s on 16 vCPUs (Intel Xeon).", "single points in r²SCAN+rVV10, then rev-vdW-DF2, then r²SCAN, then PBE0-D3(BJ), in VASP, 16 runs (3 to 115 atoms): 158 to 3,787 s each on 16 vCPUs (AMD EPYC, Intel Xeon).", "r²SCAN+rVV10 relaxation of the film alone, in VASP, 13 runs (112 atoms): 148 to 679 s each on 16 vCPUs (AMD EPYC, Intel Xeon).", "the search for sites and paths with the learned potential PET-MAD-S 1.6, 5 runs (115 atoms): 7,266 to 11,047 s each on 16 vCPUs (AMD EPYC, Intel Xeon).", "r²SCAN+rVV10 relaxation of the gas at a site, in VASP, 15 runs (115 atoms): 137 to 376 s each on 16 vCPUs (AMD EPYC, Intel Xeon).", "r²SCAN+rVV10 search for the saddle at a top, in VASP, 40 runs (115 atoms): 226 to 3,314 s each on 16 vCPUs (AMD EPYC, Intel Xeon).", "r²SCAN+rVV10 relaxations from both sides of the highest top, in VASP, 7 runs (115 atoms): 495 to 1,788 s each on 16 vCPUs (AMD EPYC, Intel Xeon).", "single points in r²SCAN+rVV10, in VASP, 10 runs (112 atoms): 176 to 669 s each on 16 vCPUs (AMD EPYC, Intel Xeon).", "r²SCAN+rVV10 vibrations of the gas in the held film, in VASP, 10 runs (115 atoms): 585 to 2,103 s each on 16 vCPUs (AMD EPYC, Intel Xeon)."]}